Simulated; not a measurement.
{"formula": "C8H8O2", "space_group": "P2_1/c", "property": "orbital make-up of the electronic states", "method": {"name": "r²SCAN+rVV10, with Löwdin's projections of the states", "program": "our DFT code", "known_error": "In our tests on 61 crystals, our DFT code and VASP agreed within 0.05 eV on a centre and 1 point on a share nine times in ten, but another choice of orbitals often changes a share by 10 to 60% of itself, and typically moves a centre by 0.1 eV, or by 0.3 for an early metal's d and 0.7 for a metal's p."}, "notes": ["Our DFT code projects the states on free atoms' orbitals, made orthogonal by Löwdin's method, and our own script averages over energy, so counts and shares are approximate.", "A shell's centre is the mean energy of the middle 80% of its filled states, over all its element's atoms, and its marks are the means around their 10% and 90% points. Its count includes its share of the bonds, so a formally empty shell has one too.", "What a shell has below the lowest energy that is counted, as in the 2s bands of N, O and F, is left out, so its count can be short.", "Energies are from the valence-band top, and states are counted down to −12 eV. A shell may have gaps between its marks, so its centre is a mean and needn't be a level. Weight in a distant band can pull a mark far out, and the centre too.", "The shares of the highest filled and the lowest empty state are means over any states that are degenerate with them. Those within 0.3 eV can differ, since a flatter band nearby can outweigh that state.", "The rest of the states lies in shells that aren't named, such as most elements' outer s, or in no orbital, as between the atoms.", "The remaining notes are on the crystal's structure and ground state.", "In a crystal of molecules, the gap in r²SCAN+rVV10 was typically 35 to 45% narrower than by G₀W₀ in our tests."], "values": {"filled_shells": {"C 2p": {"electrons_per_atom": 2.8, "centre_eV": -4.82, "lower_mark_eV": -9.2, "upper_mark_eV": -0.9}, "H 1s": {"electrons_per_atom": 0.6, "centre_eV": -5.63, "lower_mark_eV": -9.7, "upper_mark_eV": -3.2}, "O 2p": {"electrons_per_atom": 4.6, "centre_eV": -4.11, "lower_mark_eV": -8.6, "upper_mark_eV": -0.6}}, "shares_within_0.3_eV_of_the_valence_band_top_percent": {"C 2p": 70, "O 2p": 29, "the rest": 1}, "shares_within_0.3_eV_of_the_conduction_band_bottom_percent": {"C 2p": 71, "O 2p": 22, "H 1s": 3, "the rest": 3}, "shares_of_the_highest_filled_state_percent": {"C 2p": 67, "O 2p": 32, "the rest": 1}, "shares_of_the_lowest_empty_state_percent": {"C 2p": 73, "O 2p": 21, "H 1s": 3, "the rest": 3}}, "structure": {"cell": {"a": 7.35, "b": 8.375, "c": 10.634, "beta": 93.59}, "sites": [["C", "4e", 0.1128, 0.1724, 0.3382], ["C", "4e", 0.1567, 0.0202, 0.3786], ["C", "4e", 0.1624, 0.1965, 0.9147], ["C", "4e", 0.2496, 0.5066, 0.996], ["C", "4e", 0.2574, 0.2208, 0.0315], ["C", "4e", 0.2855, 0.6715, 0.0369], ["C", "4e", 0.2988, 0.1256, 0.5715], ["C", "4e", 0.3763, 0.7026, 0.1647], ["H", "4e", 0.0399, 0.1925, 0.2479], ["H", "4e", 0.1162, 0.581, 0.8201], ["H", "4e", 0.1652, 0.5343, 0.4275], ["H", "4e", 0.2953, 0.1187, 0.0902], ["H", "4e", 0.2977, 0.6513, 0.2387], ["H", "4e", 0.3692, 0.1085, 0.6631], ["H", "4e", 0.3891, 0.6691, 0.6791], ["H", "4e", 0.5117, 0.6478, 0.1725], ["O", "4e", 0.1147, 0.0512, 0.872], ["O", "4e", 0.24, 0.7164, 0.4665]], "relaxed_in": "r²SCAN+rVV10", "starting_structure": "a measured one from the Crystallography Open Database"}, "ground_state": {"method": "r²SCAN+rVV10", "program": "our DFT code", "energy_above_hull_meV_per_atom": 169, "magnetic_order": "none"}, "notes_on_the_results": {"notes": ["The remaining notes are on the crystal's structure and ground state.", "Its volume ends 5% smaller than in the measured structure from which it began. The calculation leaves out thermal and zero-point expansion."]}, "run_times": {"this_property": ["Our DFT code, r²SCAN+rVV10 single point with density of states (72 atoms, 36 k-points, 336-point k-mesh for the density of states): 3.1 min on 16 vCPUs (Intel Xeon)."]}}